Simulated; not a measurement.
{"formula": "Mg2RhAg", "space_group": "Fm-3m", "property": "Bader charges", "method": {"name": "r²SCAN, with Bader's analysis of the density", "program": "our DFT code", "known_error": "In our tests on over 100 crystals, our DFT code's and VASP's mean charges of an element differed by 0.01 e in the median, and by about 0.3 e at most, in perchlorates, where our DFT code's match a calculation with all the electrons."}, "notes": ["A Bader charge is not an oxidation state: in a salt it's usually smaller, and in an alloy it also counts how the atoms share the space.", "Our own script averages the atoms' charges, and gives any maximum of the density on a bond between two like atoms of a non-metal or metalloid to those atoms.", "Electrons between the atoms, as in an electride, count as an atom's unless the density has a maximum there."], "structure": {"cell": {"a": 6.359}, "sites": [["Mg", "8c", 0.25, 0.25, 0.25], ["Rh", "4a", 0, 0, 0], ["Ag", "4b", 0.5, 0.5, 0.5]], "relaxed_in": "r²SCAN", "starting_structure": "a calculated one from the Materials Project"}, "values": {"mean_charges_e": {"Mg": 1.58, "Rh": -1.93, "Ag": -1.22}, "mean_basin_volumes_Å3": {"Mg": 5.6, "Rh": 28.4, "Ag": 24.7}}, "ground_state": {"method": "r²SCAN", "program": "our DFT code", "energy_above_hull_meV_per_atom": 22, "magnetic_order": "none"}, "notes_on_the_results": {"notes": ["The remaining notes are on the crystal's structure and ground state.", "The crystal lies 22 meV per atom above another structure of this formula, one from OQMD in space group P4/mmm."]}, "run_times": {"this_property": ["Our DFT code, r²SCAN single point with Bader charges (4 atoms, 15×15×15 k-mesh): 5 s on 4 vCPUs (AMD EPYC)."]}}